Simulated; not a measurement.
{"material": "CuZn(110) on NbSi₂(0001) (C40 structure)", "family": "metal films on silicides and a germanide", "design": {"metal": "CuZn(110)", "substrate": "NbSi2(0001)"}, "interface": "CuZn(110) on NbSi₂(0001) (C40 structure)", "metal_structure": "caesium chloride", "model": "A clean film on a clean face, at 0 K. It is strained to a common cell with at least six of its atoms to a layer, and never to a smaller one or a multiple of that, even where the two lattices match, so it usually meets the face at many different sites. The work of adhesion is the work to part them, or twice the metal's surface energy if that is less. The contact angle follows from it by the Young–Dupré equation.", "method": "r²SCAN+rVV10 with PAW at 450 eV, in the DFT code. The learned potential PET-MAD searched for the face's reconstruction and the film's placing, and DFT relaxed the lowest that it found, with the ceramic's lower half held and the film's outer layers rigid. There is no dipole correction. Each material's crystal and surface energy, and an insulator's band edges, were calculated once beforehand, and aren't among this design's timed runs.", "check_against_measurements": {"summary": "No measurement of wetting was found for these crystals, so the values are unchecked. On insulating oxides and halides, the same method's changes were 0.73 J/m² off, against 0.84 for predicting none.", "properties": {}}, "warnings": ["The film is perfectly ordered, and none of its elements is let gather at a face. Its contact angle is only formal."], "work_of_adhesion_J_per_m2": 3.23, "work_to_part_J_per_m2": 3.29, "work_to_part_before_sides_relax_J_per_m2": 3.69, "work_to_part_by_PET_MAD_J_per_m2": 2.75, "given_back_as_sides_relax_J_per_m2": {"film": 0.37, "ceramic": 0.03}, "contact_angle_degrees": 0, "metal_surface_energy_J_per_m2": 1.61, "ceramic_surface_energy_mean_of_both_faces_J_per_m2": 2.64, "first_layer_above_highest_ceramic_atom_angstrom": 2.08, "first_layer_to_nearest_ceramic_atom": {"Cu–Nb": {"least_angstrom": 3.02, "mean_angstrom": 3.06, "film_atoms": 5, "film_atoms_near_the_least": 5, "near_means_within_angstrom": 0.35}, "Cu–Si": {"least_angstrom": 2.26, "mean_angstrom": 2.34, "film_atoms": 5, "film_atoms_near_the_least": 5, "near_means_within_angstrom": 0.35}, "Zn–Nb": {"least_angstrom": 2.63, "mean_angstrom": 2.82, "film_atoms": 5, "film_atoms_near_the_least": 3, "near_means_within_angstrom": 0.35}, "Zn–Si": {"least_angstrom": 2.56, "mean_angstrom": 2.83, "film_atoms": 5, "film_atoms_near_the_least": 4, "near_means_within_angstrom": 0.35}}, "in_the_top_angstrom_of_a_cell_of_the_bare_face": "2 Si and 1 Nb", "area_angstrom2": 59.4, "film_principal_strains": [0.0585, -0.0597], "angle_as_laid_between_film_shortest_in_plane_bond_and_face_shortest_repeat_degrees": 0.0, "k_mesh": [5, 2, 1], "crystals": ["NbSi₂ is indexed in P6222, with a = 4.783 Å, c = 6.579 Å, as DFT relaxed it. It started from the Crystallography Open Database's entry 1532204, which PET-MAD relaxed first.", "CuZn is indexed in Pm-3m, with a = 2.906 Å, as DFT relaxed it. It started from the Crystallography Open Database's entry 9008814, which PET-MAD relaxed first."], "structure_relaxed_by_PET_MAD": {"cell_angstrom": [[4.783, 0.0, 0.0], [2.392, 12.428, 0.0], [0.0, 0.0, 30.496]], "elements": ["Nb", "Nb", "Nb", "Si", "Si", "Si", "Si", "Si", "Si", "Nb", "Nb", "Nb", "Si", "Si", "Si", "Si", "Si", "Si", "Nb", "Nb", "Nb", "Si", "Si", "Si", "Si", "Si", "Si", "Nb", "Nb", "Nb", "Si", "Si", "Si", "Si", "Si", "Si", "Nb", "Nb", "Nb", "Si", "Si", "Si", "Si", "Si", "Si", "Nb", "Nb", "Nb", "Si", "Si", "Si", "Si", "Si", "Si", "Zn", "Zn", "Zn", "Zn", "Zn", "Cu", "Cu", "Cu", "Cu", "Cu", "Zn", "Zn", "Zn", "Zn", "Zn", "Cu", "Cu", "Cu", "Cu", "Cu", "Zn", "Zn", "Zn", "Zn", "Zn", "Cu", "Cu", "Cu", "Cu", "Cu", "Zn", "Zn", "Zn", "Zn", "Zn", "Cu", "Cu", "Cu", "Cu", "Cu"], "positions_angstrom": [[1.197, 2.074, 5.577], [3.588, 6.216, 5.577], [5.98, 10.359, 5.577], [3.56, 0.678, 5.501], [1.168, 4.82, 5.501], [3.56, 8.963, 5.501], [3.618, 3.471, 5.5], [6.009, 7.613, 5.5], [3.618, 11.756, 5.5], [3.588, 2.073, 7.74], [5.979, 6.215, 7.74], [3.588, 10.358, 7.74], [1.266, 3.479, 7.698], [3.658, 7.622, 7.698], [6.05, 11.764, 7.698], [1.125, 0.667, 7.698], [3.516, 4.809, 7.698], [5.908, 8.952, 7.698], [2.392, 0.0, 9.91], [4.783, 4.143, 9.91], [2.392, 8.285, 9.91], [4.783, 1.315, 9.91], [2.392, 5.458, 9.91], [4.783, 9.6, 9.91], [2.392, 2.828, 9.91], [4.783, 6.97, 9.91], [2.392, 11.113, 9.91], [1.195, 2.07, 12.111], [3.589, 6.216, 12.111], [5.979, 10.354, 12.113], [3.644, 0.65, 12.093], [1.253, 4.802, 12.099], [3.644, 8.94, 12.104], [3.532, 3.49, 12.089], [5.923, 7.627, 12.1], [3.53, 11.765, 12.094], [3.592, 2.071, 14.266], [1.204, 6.212, 14.288], [3.589, 10.355, 14.289], [1.263, 3.504, 14.303], [3.631, 7.641, 14.312], [6.02, 11.79, 14.303], [1.15, 0.636, 14.299], [3.561, 4.777, 14.296], [5.946, 8.924, 14.311], [2.365, -0.037, 16.488], [4.822, 4.181, 16.481], [2.393, 8.274, 16.51], [4.855, 1.483, 16.446], [2.47, 5.476, 16.497], [4.829, 9.679, 16.494], [2.351, 2.675, 16.48], [4.746, 6.889, 16.484], [2.324, 11.066, 16.485], [5.819, 10.689, 18.779], [7.176, 8.337, 19.175], [7.298, 15.309, 18.792], [9.556, 13.598, 18.89], [10.946, 18.35, 18.785], [8.253, 10.441, 18.495], [4.788, 8.28, 18.429], [9.645, 16.274, 18.482], [7.141, 12.696, 18.389], [8.52, 18.56, 18.494], [7.893, 12.236, 20.744], [9.249, 9.577, 20.759], [9.577, 17.168, 20.831], [6.181, 14.609, 20.894], [8.104, 19.526, 20.828], [6.882, 9.936, 20.961], [10.536, 19.545, 20.995], [8.589, 14.756, 20.854], [10.283, 12.157, 20.878], [7.195, 17.041, 20.742], [5.906, 10.854, 22.941], [7.341, 8.369, 22.941], [7.819, 15.826, 22.941], [9.254, 13.34, 22.941], [11.168, 18.311, 22.941], [8.298, 10.854, 22.941], [4.949, 8.369, 22.941], [10.211, 15.825, 22.941], [6.863, 13.34, 22.941], [8.776, 18.311, 22.941], [7.58, 12.097, 24.996], [9.015, 9.612, 24.996], [9.494, 17.068, 24.996], [6.145, 14.583, 24.996], [8.058, 19.554, 24.996], [6.624, 9.612, 24.996], [10.45, 19.554, 24.996], [8.537, 14.583, 24.996], [9.972, 12.097, 24.996], [7.102, 17.068, 24.996]]}, "structure_relaxed_by_DFT": {"cell_angstrom": [[4.783, 0.0, 0.0], [2.392, 12.428, 0.0], [0.0, 0.0, 30.496]], "elements": ["Nb", "Nb", "Nb", "Si", "Si", "Si", "Si", "Si", "Si", "Nb", "Nb", "Nb", "Si", "Si", "Si", "Si", "Si", "Si", "Nb", "Nb", "Nb", "Si", "Si", "Si", "Si", "Si", "Si", "Nb", "Nb", "Nb", "Si", "Si", "Si", "Si", "Si", "Si", "Nb", "Nb", "Nb", "Si", "Si", "Si", "Si", "Si", "Si", "Nb", "Nb", "Nb", "Si", "Si", "Si", "Si", "Si", "Si", "Zn", "Zn", "Zn", "Zn", "Zn", "Cu", "Cu", "Cu", "Cu", "Cu", "Zn", "Zn", "Zn", "Zn", "Zn", "Cu", "Cu", "Cu", "Cu", "Cu", "Zn", "Zn", "Zn", "Zn", "Zn", "Cu", "Cu", "Cu", "Cu", "Cu", "Zn", "Zn", "Zn", "Zn", "Zn", "Cu", "Cu", "Cu", "Cu", "Cu"], "positions_angstrom": [[1.197, 2.074, 5.577], [3.588, 6.216, 5.577], [5.98, 10.359, 5.577], [3.56, 0.678, 5.501], [1.168, 4.82, 5.501], [3.56, 8.963, 5.501], [3.618, 3.471, 5.5], [6.009, 7.613, 5.5], [3.618, 11.756, 5.5], [3.588, 2.073, 7.74], [5.979, 6.215, 7.74], [3.588, 10.358, 7.74], [1.266, 3.479, 7.698], [3.658, 7.622, 7.698], [6.05, 11.764, 7.698], [1.125, 0.667, 7.698], [3.516, 4.809, 7.698], [5.908, 8.952, 7.698], [2.392, 0.0, 9.91], [4.783, 4.143, 9.91], [2.392, 8.285, 9.91], [4.783, 1.315, 9.91], [2.392, 5.458, 9.91], [4.783, 9.6, 9.91], [2.392, 2.828, 9.91], [4.783, 6.97, 9.91], [2.392, 11.113, 9.91], [1.192, 2.069, 12.11], [3.587, 6.21, 12.11], [5.974, 10.355, 12.11], [3.635, 0.654, 12.1], [1.24, 4.793, 12.106], [3.636, 8.934, 12.103], [3.536, 3.485, 12.1], [5.928, 7.628, 12.105], [3.536, 11.77, 12.103], [3.578, 2.07, 14.29], [1.183, 6.21, 14.294], [3.588, 10.348, 14.291], [1.265, 3.498, 14.31], [3.63, 7.644, 14.301], [6.03, 11.788, 14.292], [1.121, 0.631, 14.298], [3.52, 4.773, 14.291], [5.92, 8.911, 14.3], [2.364, -0.06, 16.446], [4.782, 4.197, 16.442], [2.378, 8.257, 16.482], [4.848, 1.491, 16.466], [2.426, 5.481, 16.509], [4.81, 9.677, 16.496], [2.328, 2.644, 16.537], [4.73, 6.878, 16.487], [2.327, 11.016, 16.489], [5.83, 10.614, 18.693], [7.166, 8.332, 19.115], [7.312, 15.207, 18.686], [9.575, 13.622, 18.814], [10.867, 18.439, 18.67], [8.26, 10.474, 18.518], [4.778, 8.28, 18.393], [9.673, 16.278, 18.472], [7.102, 12.642, 18.322], [8.456, 18.496, 18.514], [7.907, 12.299, 20.67], [9.269, 9.584, 20.723], [9.623, 17.221, 20.794], [6.228, 14.618, 20.826], [8.152, 19.564, 20.807], [6.907, 9.972, 20.879], [10.597, 19.597, 20.92], [8.648, 14.83, 20.765], [10.292, 12.154, 20.764], [7.246, 17.057, 20.467], [5.906, 10.861, 22.856], [7.341, 8.376, 22.856], [7.819, 15.832, 22.856], [9.254, 13.347, 22.856], [11.168, 18.318, 22.856], [8.298, 10.861, 22.856], [4.949, 8.376, 22.856], [10.211, 15.832, 22.856], [6.863, 13.347, 22.856], [8.776, 18.318, 22.856], [7.58, 12.104, 24.911], [9.015, 9.619, 24.911], [9.494, 17.075, 24.911], [6.145, 14.59, 24.911], [8.058, 19.561, 24.911], [6.624, 9.618, 24.911], [10.45, 19.561, 24.911], [8.537, 14.59, 24.911], [9.972, 12.104, 24.911], [7.102, 17.075, 24.911]]}, "work_of_adhesion_is_capped": "The calculated work to part is larger than the metal's own work of cohesion, so the work of adhesion is the latter. The work to part is the interface's, and a margin of under about 0.1 J/m² doesn't settle which would break first.", "run_times": ["search of a film's placings with PET-MAD (94 atoms): 82 s on 16 vCPUs (AMD EPYC).", "r²SCAN+rVV10 relaxation of a slab, 5 runs (40 to 94 atoms): 26 to 476 s each on 16 vCPUs (AMD EPYC)."]}